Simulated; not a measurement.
{"formula": "GaAsO4", "space_group": "C222_1", "property": "second-order optical susceptibility", "method": {"name": "r²SCAN perturbation theory to third order, for the electrons at low frequency with the ions held", "program": "The DFT code, with our own scripts for the figures over directions", "known_error": "In our tests on 17 crystals with gaps over 1.5 eV in r²SCAN, a main entry was typically 15% from the one measured with infrared light and at worst 3 times it, in NaNO₂, and small entries were far rougher."}, "notes": ["The response has local fields but no excitons, and keeps r²SCAN's own gap, which is about 4.2 eV on its k-mesh, though a mesh can miss the band edges.", "d is half of χ⁽²⁾, in Voigt's notation with x, y and z along a, b and c. Symmetry, and Kleinman's at low frequency, gives the entries that aren't listed, and all change sign in the inverted crystal.", "A powder's d is Kurtz and Perry's root mean square over orientations, which ignores phase matching. The largest d is a size, without its sign.", "Miller's ratio is the powder's d over the cube of the mean linear susceptibility.", "A direction in square brackets is a lattice vector's.", "The remaining notes are on the crystal's structure and ground state.", "A real form can lie above another if it is made at high pressure or temperature. DFT can also misrank two forms, as r²SCAN puts rutile above anatase, and hcp Co above bcc.", "The gap in r²SCAN is typically 20 to 30% too narrow, by our tests."], "caution": "The crystal's structure or ground state is in some doubt; see the notes after the results.", "values": {"powder_d_pm_per_V": 0.25, "largest_d_with_pump_and_harmonic_polarised_alike_pm_per_V": 0.34, "light_polarised_for_that_d": "along [111]", "d_pm_per_V": {"d14": -0.3}, "refractive_indices_for_light_polarised": {"along a": 1.661, "along b": 1.66, "along c": 1.655}, "miller_ratio_pm_per_V": 0.047}, "structure": {"cell": {"a": 7.045, "b": 7.067, "c": 7.144}, "sites": [["Ga", "4a", 0.1755, 0, 0], ["As", "4b", 0, 0.3291, 0.25], ["O", "8c", 0.0215, 0.2025, 0.0515], ["O", "8c", 0.1922, 0.4671, 0.282]], "relaxed_in": "r²SCAN", "starting_structure": "a calculated one from the Materials Project"}, "ground_state": {"method": "r²SCAN", "program": "dft", "energy_above_hull_meV_per_atom": 13, "magnetic_order": "none"}, "notes_on_the_results": {"notes": ["The remaining notes are on the crystal's structure and ground state.", "The crystal lies 13 meV per atom above another structure of this formula, a measured one (COD 1518033) in space group P3_121."]}, "run_times": {"this_property": ["r²SCAN DFPT Raman tensors and χ⁽²⁾ with their ground state (12 atoms, 48 k-points, further k-points of its own for the field's response): 37 s on 16 vCPUs (Intel Xeon)."]}}